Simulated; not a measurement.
{"formula": "CaMn(BO3)2", "space_group": "R-3", "property": "refractive index and optical absorption", "method": {"name": "r²SCAN+U by independent particles, moved to HSE06's gap, without excitons, local fields, phonons or spin–orbit coupling", "program": "dft", "known_error": "We have no test on magnets, and in our tests on 54 other crystals with direct gaps over 1.2 eV, it missed the refractive index measured below the gap by 3% on average."}, "notes": ["In a magnet one shift for all transitions is crude, and those within an ion's own shell, which colour many such crystals, are missing.", "The onsets share the error of HSE06's gap. In our tests on 44 magnetic insulators of 3d metals, HSE06 missed the measured gap, mostly an edge of absorption, by 0.7 eV on average, and was usually too wide.", "The remaining notes are on the crystal's structure and ground state.", "In our tests on oxides, the gap in r²SCAN with a U missed measured ones by 0.5 eV on average, and was about as often too wide as too narrow.", "r²SCAN+U can choose the wrong magnetic order, or give one to a crystal that really has none."], "values": {"refractive_index_at_long_wavelengths": 2.02, "electronic_permittivity": 4.08, "refractive_index_at_589_nm": 2.1, "refractive_index_at_589_nm_by_polarisation": {"across c": 2.18, "along c": 1.95}, "birefringence_at_long_wavelengths": 0.196, "birefringence_at_589_nm": 0.235, "abbe_number": 15, "onset_of_direct_absorption_at_1_per_μm_eV": 3.85, "onset_above_band_gap_eV": 0.07, "onset_of_direct_absorption_at_10_per_μm_eV": 3.86, "direct_absorption_at_589_nm_per_μm": 0, "efficiency_of_an_ideal_solar_cell_0.5_μm_thick_by_direct_absorption_percent": 0.2}, "structure": {"cell": {"a": 4.718, "c": 15.636}, "sites": [["Ca", "3a", 0, 0, 0], ["Mn", "3b", 0, 0, 0.5], ["B", "6c", 0, 0, 0.2333], ["O", "18f", 0.0226, 0.4005, 0.9044]], "relaxed_in": "r²SCAN+U (U = 1.7 eV on Mn)", "starting_structure": "a calculated one from the Open Quantum Materials Database"}, "ground_state": {"method": "r²SCAN+U", "program": "dft", "energy_above_hull_meV_per_atom": 11, "magnetic_order": "antiferromagnetic"}, "notes_on_the_results": {"notes": ["Every transition is moved up by 1.20 eV, which makes the least direct gap 3.85 eV, as in HSE06. The band gap in HSE06 is 3.79 eV, and without phonons nothing is absorbed between the two.", "The transition across r²SCAN+U's least direct gap is weak: its Kane energy 2|p|²/m is 0.19 eV, as a mean over polarisations (0.12 across c and 0.32 along c). No transition at that point up to 3.0 eV higher has a mean Kane energy of 1 eV. But absorption is strong just above that gap, so the transition across the least direct gap doesn't describe the edge.", "Up to 11 eV, the mean ε₂, smoothed, has peaks of 4.6 at 4.1 eV, 4.3 at 5.1 eV, 3.8 at 5.6 eV and 1.7 at 7.5 eV."]}, "run_times": {"this_property": ["HSE06 single point with band energies (20 atoms, 49 k-points, bands at 5 k-points, spin-polarised): 42 s on 16 vCPUs (AMD EPYC).", "r²SCAN+U single point with independent-particle optics, 2 runs (20 atoms, 256 k-points, spin-polarised): 25 s (1 k-point for the optics, 49 empty bands) and 9.3 min (70 empty bands) on 16 vCPUs (AMD EPYC).", "Together these used 2.8 vCPU-hours."]}}